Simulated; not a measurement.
{"formula": "Mn2O3", "space_group": "P-1", "property": "magnetic ground state among collinear orders", "method": {"name": "r²SCAN+U (U = 1.7 eV on Mn)", "program": "dft", "known_error": "On oxides and halides with a U in our tests, it told rightly whether a magnet has a net moment or is an antiferromagnet in 158 of 184, missed measured ordered moments by 0.3 μB on average, and gave an order to 10 of 11 that really have none. Its competing phases and elements may have used any of our builds. Put on one zero, their energies agreed within 0.13 meV per atom in nine of ten, but about one magnetic run in fifty ended in another state."}, "notes": ["The moments are spins alone, and a site's is that within a sphere whose radius is about 0.4 of its atom's shortest bond.", "A label such as Mn1 counts that element's sites, in the structure's order.", "In our tests on oxides, the gap in r²SCAN with a U missed measured ones by 0.5 eV on average, and was about as often too wide as too narrow."], "caution": "Some of these results are doubtful; see the notes after them.", "structure": {"cell": {"a": 5.111, "b": 5.231, "c": 5.085, "alpha": 108.73, "beta": 83.49, "gamma": 117.84}, "sites": [["Mn", "1a", 0, 0, 0], ["Mn", "1g", 0, 0.5, 0.5], ["Mn", "2i", 0.3426, 0.1724, 0.5222], ["O", "2i", 0.0405, 0.2228, 0.7489], ["O", "2i", 0.2746, 0.3703, 0.2866], ["O", "2i", 0.3308, 0.8822, 0.6885]], "relaxed_in": "r²SCAN+U (U = 1.7 eV on Mn)", "starting_structure": "a calculated one from the Alexandria database"}, "values": {"magnetic_order": "antiferromagnetic", "kind_of_order_is_decided_in_this_method": false, "net_moment_μB_per_formula_unit": 0.0, "site_moments_μB": {"Mn1": [3.44, -3.44], "Mn2": [3.31, -3.31], "Mn3": [3.3, -3.3], "O1": [0.09, -0.09], "O3": [0.05, -0.05]}, "list_of_orders": [{"order": "parallel spins", "energy_meV_per_magnetic_atom": 0}, {"order": "the ground state's order (spins opposed in all of the Mn3–Mn3 pairs at 2.89 Å, half of the Mn1–Mn3 pairs at 2.99 Å, all of the Mn2–Mn3 pairs at 3.01 Å, all of the Mn1–Mn2 pairs at 3.03 Å, none of the Mn1–Mn3 pairs at 4.20 Å, none of the Mn1–Mn2 pairs at 4.21 Å and none of the Mn1–Mn3 pairs at 4.35 Å)", "energy_meV_per_magnetic_atom": 2.7}, {"order": "spins opposed in all of the Mn3–Mn3 pairs at 2.89 Å, half of the Mn1–Mn3 pairs at 2.99 Å, half of the Mn2–Mn3 pairs at 3.01 Å, none of the Mn1–Mn2 pairs at 3.03 Å, half of the Mn1–Mn3 pairs at 4.20 Å, none of the Mn1–Mn2 pairs at 4.21 Å and half of the Mn1–Mn3 pairs at 4.35 Å", "energy_meV_per_magnetic_atom": 13.8}, {"order": "spins opposed in all of the Mn3–Mn3 pairs at 2.89 Å, half of the Mn1–Mn3 pairs at 2.99 Å, all of the Mn2–Mn3 pairs at 3.01 Å, none of the Mn1–Mn2 pairs at 3.03 Å, all of the Mn1–Mn3 pairs at 4.20 Å, all of the Mn1–Mn2 pairs at 4.21 Å and all of the Mn1–Mn3 pairs at 4.35 Å", "energy_meV_per_magnetic_atom": 39}]}, "ground_state": {"method": "r²SCAN+U", "program": "dft", "energy_above_hull_meV_per_atom": 63}, "notes_on_the_results": {"notes": ["The lowest orders lie so close that the rougher and the final runs rank them differently, so the kind of order isn't decided.", "By their coarse meshes of k-points, the list's energies can be several meV off.", "The crystal's relaxation moved far from the starting structure.", "The crystal lies 63 meV per atom above another structure of this formula, a measured one (COD 9007520) in space group Pbca.", "Spins are opposed in all of the Mn3–Mn3 pairs at 2.87 Å and in all of the Mn1–Mn3 pairs at 2.96 Å. The pairs that O bridges at over 140° are Mn–O–Mn at 4.18 to 4.29 Å (160 to 171°), all parallel.", "This is the lowest state found from 24 collinear starts. The list's distances and energies, per Mn, are from rougher runs with fewer k-points, on the structure relaxed from parallel spins. With the two compared states relaxed and with the full k-points, this state lies 1.1 meV per Mn below parallel spins. The list leaves out further states, from +16.7 up.", "The electrons with a U may settle in several states, and this is the lowest that a search found in this cell."]}}